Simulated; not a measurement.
{"formula": "C17H18O5", "space_group": "C2", "property": "effective masses", "method": {"name": "r²SCAN+rVV10 without spin–orbit coupling or phonons, as the bare bands' conductivity masses, averaged over each edge's carriers at 300 K", "program": "The DFT code and BoltzTraP2 26.3.1"}, "notes": ["A carrier's mass is the harmonic mean over directions.", "The distance to the next band is the least at one k-point, among the states within 0.1 eV of the edge.", "A density-of-states mass gives the effective density of states at 300 K, and can lie under the conductivity mass where a band isn't parabolic.", "Values are capped at 50 mₑ. A heavier mass is only rough, and the interpolation's noise can make it far too light.", "Coordinates of k are in the reciprocal axes of the conventional cell.", "The remaining notes are on the crystal's structure and ground state.", "In a crystal of molecules, the gap in r²SCAN+rVV10 was typically 35 to 45% narrower than by G₀W₀ in our tests."], "caution": "Some of these results are doubtful; see the notes after them.", "structure": {"cell": {"a": 22.765, "b": 5.249, "c": 11.945, "beta": 90.88}, "sites": [["C", "4c", 0.0033, -0.0111, 0.2214], ["C", "4c", 0.0304, 0.8234, 0.8609], ["C", "4c", 0.0358, 0.1903, 0.7268], ["C", "4c", 0.0563, 0.1109, 0.1671], ["C", "4c", 0.0675, 0.8841, 0.3778], ["C", "4c", 0.0772, 0.7296, 0.4713], ["C", "4c", 0.0987, 0.2413, 0.2483], ["C", "4c", 0.1042, 0.094, 0.3564], ["C", "4c", 0.1226, 0.7884, 0.5446], ["C", "4c", 0.1513, 0.0172, 0.1155], ["C", "4c", 0.1491, 0.1485, 0.432], ["C", "4c", 0.1594, 1, 0.5277], ["C", "4c", 0.1661, 0.1075, -0.001], ["C", "4c", 0.1718, 0.6845, 0.719], ["C", "4c", 0.1922, 0.8123, 0.1586], ["C", "4c", 0.2044, 0.0475, 0.6093], ["C", "4c", 0.2109, 0.8952, 0.7003], ["H", "4c", 0.0019, 0.6752, 0.8937], ["H", "4c", 0.0116, 0.3135, 0.6686], ["H", "4c", 0.0469, 0.9371, 0.931], ["H", "4c", 0.0406, 0.2473, 0.1032], ["H", "4c", 0.0555, 0.3106, 0.7915], ["H", "4c", 0.0496, 0.5659, 0.4865], ["H", "4c", 0.0714, 0.0989, 0.6821], ["H", "4c", 0.0678, 0.7352, 0.8204], ["H", "4c", 0.0879, 0.4414, 0.2623], ["H", "4c", 0.1346, 0.25, 0.9694], ["H", "4c", 0.1662, -0.0535, 0.9412], ["H", "4c", 0.1782, 0.3075, 0.4152], ["H", "4c", 0.1797, 0.7569, 0.2431], ["H", "4c", 0.189, 0.6448, 0.105], ["H", "4c", 0.2096, 0.1946, 0.0001], ["H", "4c", 0.2373, 0.8826, 0.16], ["H", "4c", 0.2335, 0.2096, 0.5978], ["H", "4c", 0.2446, 0.925, 0.7635], ["O", "4c", 0.0229, 0.8134, 0.3095], ["O", "4c", 0.0923, 0.9207, 0.1192], ["O", "4c", 0.1296, 0.6357, 0.6358], ["O", "4c", 0.1522, 0.236, 0.1883], ["O", "4c", 0.1712, 0.5453, 0.7999]], "relaxed_in": "r²SCAN+rVV10", "starting_structure": "a measured one from the Crystallography Open Database"}, "values": {"electron_mass_mₑ": 40, "electron_masses_by_direction_mₑ": {"along b": 16, "along a": "over 50", "along c": "over 50"}, "electron_density_of_states_mass_mₑ": 15, "effective_density_of_conduction_states_at_300_K_per_cm3": 1.5e+21, "conduction_bottom_at": "near k = (0, 0.43, 0.5)", "distance_to_the_next_conduction_band_eV": 0.0, "hole_mass_mₑ": "over 50", "hole_masses_by_direction_mₑ": {"at 3° from c": 44, "at 3° from the normal to the bc plane": "over 50", "along b": "over 50"}, "hole_density_of_states_mass_mₑ": 18, "effective_density_of_valence_states_at_300_K_per_cm3": 1.9e+21, "valence_top_at": "zone-boundary point k = (1, 0, 0)", "distance_to_the_next_valence_band_eV": 0.0}, "ground_state": {"method": "r²SCAN+rVV10", "program": "dft", "energy_above_hull_meV_per_atom": 192, "magnetic_order": "none"}, "notes_on_the_results": {"notes": ["Electrons, whose edge lies at a point near k = (0, 0.43, 0.5): 16.1 mₑ along b, 78 along a and 3900 along c, with a harmonic mean of 39.8. Their density-of-states mass, with all bands and valleys, is 15.0 mₑ. At the edge's own wavevector, the next band lies 0.04 eV higher. Among the states within 0.1 eV of the edge, that vertical distance falls to zero.", "Holes, whose edge lies at the zone-boundary point k = (1, 0, 0): 44.2 mₑ at 3° from c, 67 at 3° from the normal to the bc plane and 240 along b, with a harmonic mean of 72. Their density-of-states mass, with all bands and valleys, is 18.0 mₑ. At the edge's own wavevector, the next band lies 0.06 eV lower. Among the states within 0.1 eV of the edge, that vertical distance falls to zero.", "HSE06 puts the valence top near k = (1, 0.2, 0), so the holes' masses may differ from these."], "on_the_method": {"known_error": "We have no test on crystals of molecules or on bands as narrow as its electrons' and holes', whose masses depend strongly on the functional, and whose real carriers often hop as small polarons."}}, "run_times": {"this_property": ["r²SCAN+rVV10 single point with band energies, 5 runs (80 atoms, 25 k-points): from 26 s (bands at 1 k-point) to 7.1 min (bands at 320 k-points) on 16 vCPUs (Intel Xeon), summing to 16 min.", "BoltzTraP2, band interpolation and Boltzmann transport (80 atoms, 6 bands, 87 irreducible k-points): 2 s on 4 vCPUs (AMD EPYC).", "Together these used 4.2 vCPU-hours."]}}